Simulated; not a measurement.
{"formula": "Rb3ZnB5O10", "space_group": "P2_1/c", "property": "effective masses", "method": {"name": "r²SCAN without spin–orbit coupling or phonons, as the bare bands' conductivity masses, averaged over each edge's carriers at 300 K", "program": "The DFT code and BoltzTraP2 26.3.1", "known_error": "We have no test on bands as narrow as its holes', whose masses depend strongly on the functional, and whose real carriers often hop as small polarons, while in our tests the electrons' masses of 12 semiconductors were 8% off HSE06's."}, "notes": ["A carrier's mass is the harmonic mean over directions.", "The distance to the next band is the least at one k-point, among the states within 0.1 eV of the edge.", "A density-of-states mass gives the effective density of states at 300 K, and can lie under the conductivity mass where a band isn't parabolic.", "Values are capped at 50 mₑ. A heavier mass is only rough, and the interpolation's noise can make it far too light.", "Coordinates of k are in the reciprocal axes of the conventional cell.", "The remaining notes are on the crystal's structure and ground state.", "The gap in r²SCAN is typically 20 to 30% too narrow, by our tests."], "structure": {"cell": {"a": 10.431, "b": 9.367, "c": 13.506, "beta": 122.85}, "sites": [["Rb", "4e", 0.0135, 0.1246, 0.3422], ["Rb", "4e", 0.3091, 0.5697, 0.8025], ["Rb", "4e", 0.4455, 0.1679, 0.8908], ["Zn", "4e", 0.3297, 0.1928, 0.0725], ["B", "4e", 0.0855, 0.1867, 0.1095], ["B", "4e", 0.1364, 0.5373, 0.4383], ["B", "4e", 0.1788, 0.7187, 0.0281], ["B", "4e", 0.3264, 0.0047, 0.5515], ["B", "4e", 0.3743, 0.6178, 0.2281], ["O", "4e", 0.0216, 0.0679, 0.1323], ["O", "4e", 0.0123, 0.7108, 0.9667], ["O", "4e", 0.1871, 0.0894, 0.9269], ["O", "4e", 0.2383, 0.1945, 0.1649], ["O", "4e", 0.2309, 0.6426, 0.5132], ["O", "4e", 0.2313, 0.6042, 0.9827], ["O", "4e", 0.2456, 0.6973, 0.1556], ["O", "4e", 0.3414, 0.1234, 0.5032], ["O", "4e", 0.4132, 0.5126, 0.1747], ["O", "4e", 0.4572, 0.6349, 0.3453]], "relaxed_in": "r²SCAN", "starting_structure": "a calculated one from the Materials Project"}, "values": {"electron_mass_mₑ": 0.55, "electron_masses_by_direction_mₑ": {"along [10−1]": 0.52, "at 18° from [101]": 0.56, "along b": 0.57}, "electron_density_of_states_mass_mₑ": 0.54, "effective_density_of_conduction_states_at_300_K_per_cm3": 1e+19, "conduction_bottom_at": "Γ", "distance_to_the_next_conduction_band_eV": 0.99, "hole_mass_mₑ": 34, "hole_masses_by_direction_mₑ": {"along b": 14, "at 14° from a": "over 50", "at 14° from the normal to the ab plane": "over 50"}, "hole_density_of_states_mass_mₑ": 15, "effective_density_of_valence_states_at_300_K_per_cm3": 1.5e+21, "valence_top_at": "near k = (0.5, 0.39, 0)", "distance_to_the_next_valence_band_eV": 0.0}, "ground_state": {"method": "r²SCAN", "program": "dft", "energy_above_hull_meV_per_atom": 0, "magnetic_order": "none"}, "notes_on_the_results": {"notes": ["Holes, whose edge lies at a point near k = (0.5, 0.39, 0): 14.1 mₑ along b, 67 at 14° from a and 300 at 14° from the normal to the ab plane, with a harmonic mean of 33.5. Their density-of-states mass, with all bands and valleys, is 15.4 mₑ. At the edge's own wavevector, the next band lies 0.01 eV lower. Among the states within 0.1 eV of the edge, that vertical distance falls to zero."]}, "run_times": {"this_property": ["r²SCAN single point with band energies, 6 runs (76 atoms, 12 k-points): from 14 s (bands at 1 k-point) to 3.2 min (bands at 320 k-points) on 16 vCPUs (AMD EPYC), summing to 12 min.", "BoltzTraP2, band interpolation and Boltzmann transport (76 atoms, 18 bands, 265 irreducible k-points): 5 s on 4 vCPUs (AMD EPYC).", "Together these used 3.1 vCPU-hours."]}}